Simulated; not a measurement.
{"formula": "BaIrAl", "space_group": "Pnma", "property": "optical response and colour of a metal", "method": {"name": "r²SCAN", "program": "dft", "known_error": "In our tests on 21 metals, its reflectance near 633 nm missed the measured one by 4 percentage points in the median, but by 19 to 28 in copper, TiN and AuAl₂, and in an earlier test by 38 in VN."}, "notes": ["The spectrum is that of independent particles, without local fields or spin–orbit coupling. The free electrons' damping isn't calculated, but taken as 0.1 eV. The transitions between bands are smeared by 0.1 eV, and their lifetimes, which would smooth peaks and dips, are left out.", "A reflectance is a flat surface's at normal incidence, and the colour is that of its mirror reflection in daylight. They and ε are means over polarisations. The film is free-standing and has that mean ε, and the sunlight is AM1.5G. The sphere is far smaller than the wavelength, and a value for a range is a mean over photon energy.", "The lowest plasmon is taken as the first energy at which ε₁ rises through zero with an ε₂ under 2, or under 5 if that zero is sharp. The strongest peak of energy loss can lie far higher. Over 8 eV ε₁ often grazes zero, so the plasmon can be many eV wide, and another zero could have counted. Its energy hasn't been tested against measurement."], "caution": "The crystal's structure or ground state is in some doubt; see the notes after the results.", "structure": {"cell": {"a": 7.618, "b": 4.195, "c": 9.731}, "sites": [["Ba", "4c", 0.0309, 0.25, 0.1812], ["Ir", "4c", 0.3018, 0.25, 0.9172], ["Al", "4c", 0.1157, 0.25, 0.5297]], "relaxed_in": "r²SCAN", "starting_structure": "a guess, made by putting other elements into a known structure and scaling its cell"}, "values": {"unscreened_plasma_energy_of_free_electrons_eV": 3.14, "least_unscreened_plasma_energy_over_polarisations_eV": 2.69, "polarisation_of_plasmon_and_onset": "along b", "lowest_plasmon_eV": 9.87, "interband_onset_eV": null, "reflectance_percent": {"450 nm": 48, "550 nm": 52, "633 nm": 52, "650 nm": 51}, "permittivity_at_633_nm": {"ε1": -0.44, "ε2": 19}, "interband_ε2": {"0.5 eV": 51, "0.75 eV": 37, "1 eV": 28, "1.25 eV": 27, "1.5 eV": 20, "2 eV": 18, "3 eV": 10, "5 eV": 4.4}, "plasmonic_quality_−ε1/ε2_at_633_nm": 0.02, "colour_CIELAB": {"L*": 78, "a*": 0, "b*": 3, "C*": 4}, "sunlight_absorbed_by_an_opaque_piece_percent": 44, "daylight_through_a_10_nm_film_percent": 28, "width_of_hyperbolic_range_eV": 0.0, "absorption_of_a_small_sphere_in_water_um2_per_um3": {"400 to 700 nm": 20, "700 to 1350 nm": 6.5}, "mean_interband_ε2_from_800_to_2500_nm": 32}, "ground_state": {"method": "r²SCAN", "program": "dft", "energy_above_hull_meV_per_atom": 200, "magnetic_order": "none"}, "notes_on_the_results": {"notes": ["The free electrons' plasma energy is 3.14 eV (2.7 along a, 3.6 along b and 3.1 along c). The plasmon is given for light polarised along b, where the crystal conducts best. That polarisation's ε₁ first rises through zero at 0.98 eV, but with an ε₂ of 38 that is too damped to count as a plasmon. The lowest zero that is sharp, or has little loss, is the plasmon at 9.87 eV.", "For light polarised along b, the ε₂ of the transitions between bands is already over 1 at 0.3 eV, the lowest energy that is looked at, so no onset is given. A clear window, in which it stays under 1 just above the plasmon, is looked for only where the plasmon lies under 5 eV.", "At 633 nm, by axis, ε is 5.9 + 21i along a, −7.6 + 24i along b and 0.39 + 11i along c. Depending on the polarisation, it reflects 51% along a, 63% along b and 43% along c, a contrast of 20 points.", "The absorption of a small sphere of it in water has no strong, clear peak between 0.5 and 5 eV, but rises to 95 μm² per μm³ by 5 eV. The sphere's plasmon needs ε₁ near −3.5 and a small ε₂.", "From 5.14 eV to 7.29 eV, ε₁ is negative for one polarisation and positive for another, and that is the widest of several such stretches. But to count as hyperbolic it has to be larger in size than ε₂ in both, and no such range is 0.05 eV wide. Within that stretch it comes nearest at 5.96 eV, where ε is 0.02 + 5.0i along a, −0.90 + 3.4i along b and 1.2 + 4.5i along c.", "The remaining notes are on the crystal's structure and ground state.", "The crystal's relaxation moved far from the starting structure."]}, "run_times": {"this_property": ["r²SCAN single point with independent-particle optics (12 atoms, 192 k-points, 96-point k-mesh for the optics, 188 bands, k·p interpolation between the k-points): 2.2 min on 4 vCPUs (AMD EPYC)."]}}